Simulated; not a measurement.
{"material": "monolayer InSe on Pd(111)", "family": "contacts to monolayer semiconductors", "design": {"channel": "InSe", "contact": "Pd", "face": null}, "system": "monolayer InSe on Pd(111)", "channel": "InSe", "contact": "Pd", "contact_structure": "fcc", "contact_face": "(111)", "method": "One unstrained sheet on a slab of the contact, relaxed in r²SCAN+rVV10 by our DFT code, with 0.1 eV of Gaussian smearing, from a structure that the learned potential PET-MAD had chosen and relaxed. The free sheet's HSE06 band edges, with spin–orbit shifts from r²SCAN in VASP, are placed by the electrostatic potential at the sheet's innermost atoms. The values are the cells' weighted mean.", "check_against_measurements": {"summary": "Against published spectra of 18 monolayers on clean conductors (such as those of Bruix et al.), hole barriers were 0.20 eV off (root mean square, and 0.64 at worst), and the change from one channel to another 0.13 eV off, while three monolayer transistors' electron barriers (Xing et al. and Liu et al.) were 0.16 to 0.63 eV under the calculated ones. The change from one contact to another is much less sure: in those spectra it was 0.23 eV off, no better than predicting no change (0.20), and in devices, mostly of thicker flakes that were calculated as one sheet, it was 0.34 eV off against 0.42, a gain that rests on one laboratory's series, with only 5 of 14 large calculated changes measured at half their size or more. One more measured contact gave no result, as its relaxation didn't settle. A later comparison, with one spectrum each of MoSSe, WSSe, PtTe₂, phosphorene, arsenene and PbI₂ (such as that of Sakano et al.), was worse: their hole barriers were 0.38 eV off (0.73 for phosphorene), and a change of channel 0.41 eV, against 0.73 for predicting none. Beyond those, only the dichalcogenides of Mo and W, PtSe₂, InSe and GaSe were compared. The other properties, the metallic compounds and most of the other contacts weren't.", "properties": {"electron barrier": {"bar": "missed, with an error of 0.23 eV in a change of contact in spectra, against 0.20 for predicting no change, though it met the bar in devices and, over all the spectra, for a change of channel", "least_change_taken_as_resolved": "0.45 eV"}, "hole barrier": {"bar": "missed, with an error of 0.23 eV in a change of contact in spectra, against 0.20 for predicting no change, though it met the bar in devices and, over all the spectra, for a change of channel", "least_change_taken_as_resolved": "0.45 eV"}}, "failed": {"a barrier's change between two contacts, against spectra": "an error in a change of 0.23 eV, against a bar of 0.40 and 0.20 for predicting no change, though it beat that against devices"}}, "limits": "This is an ideal, clean and static contact to an undoped sheet, unlike a metal that is evaporated straight onto one. The free sheet's edges are moved rigidly, which leaves out the contact's screening of the gap and the mixing of their states. Barriers read from transistors can be far lower. Only pure Fe, Co and Ni have spin, and no charge density wave is looked for, though a contact's free top layer can relax into one. The sheet can shift one thin slab's work function by up to about 0.3 eV.", "caution": "Some of these results are doubtful; see the notes after them.", "definitions": "The electron barrier is the sheet's conduction edge less the Fermi level, and the hole barrier the Fermi level less its valence edge. The spacing is between the two facing planes of atoms. The work of separation parts the two without letting either relax.", "free_sheet": {"structure": "GaSe type", "lattice_A": [4.007, 4.007], "ionisation_energy_eV": 6.473, "electron_affinity_eV": 4.061}, "values": {"electron_barrier_eV": 0.66, "hole_barrier_eV": 1.752, "work_function_of_slab_underside_eV": 5.33, "vacuum_level_change_on_adding_sheet_eV": -0.557, "rigid_work_of_separation_J_per_m2": 1.209, "spacing_between_outer_planes_A": 2.254}, "cells": [{"contact_thickness": "4 planes", "contact_strains": [0.0028, 0.0028], "area_A2": 125.15, "weight": 0.5, "values": {"electron_barrier_eV": 0.677, "hole_barrier_eV": 1.735, "work_function_of_slab_underside_eV": 5.352, "vacuum_level_change_on_adding_sheet_eV": -0.565, "rigid_work_of_separation_J_per_m2": 1.185, "spacing_between_outer_planes_A": 2.26}, "largest_force_eV_per_A": 0.006, "structure_from_learned_potential": {"cell_A": [[12.021, 0.0, 0.0], [-6.011, 10.411, 0.0], [0.0, 0.0, 28.471]], "symbols": ["In", "In", "Se", "Se", "In", "In", "Se", "Se", "In", "In", "Se", "Se", "In", "In", "Se", "Se", "In", "In", "Se", "Se", "In", "In", "Se", "Se", "In", "In", "Se", "Se", "In", "In", "Se", "Se", "In", "In", "Se", "Se", "Pd", "Pd", "Pd", "Pd", "Pd", "Pd", "Pd", "Pd", "Pd", "Pd", "Pd", "Pd", "Pd", "Pd", "Pd", "Pd", "Pd", "Pd", "Pd", "Pd", "Pd", "Pd", "Pd", "Pd", "Pd", "Pd", "Pd", "Pd", "Pd", "Pd", "Pd", "Pd", "Pd", "Pd", "Pd", "Pd", "Pd", "Pd", "Pd", "Pd", "Pd", "Pd", "Pd", "Pd", "Pd", "Pd", "Pd", "Pd", "Pd", "Pd", "Pd", "Pd", "Pd", "Pd", "Pd", "Pd", "Pd", "Pd", "Pd", "Pd", "Pd", "Pd", "Pd", "Pd", "Pd", "Pd", "Pd", "Pd", "Pd", "Pd", "Pd", "Pd", "Pd", "Pd", "Pd", "Pd"], "positions_A": [[4.148, 6.736, 20.194], [4.137, 6.681, 17.384], [4.137, 9.065, 21.449], [4.152, 9.026, 16.143], [2.132, 10.234, 20.159], [2.08, 10.204, 17.336], [2.146, 12.532, 21.471], [2.212, 12.476, 15.933], [0.152, 13.683, 20.157], [0.192, 13.599, 17.331], [0.161, 16.0, 21.449], [0.173, 15.969, 16.084], [8.179, 6.759, 20.18], [8.209, 6.703, 17.364], [8.165, 9.077, 21.457], [8.17, 9.068, 16.142], [6.149, 10.233, 20.201], [6.153, 10.235, 17.401], [6.158, 12.562, 21.437], [6.18, 12.545, 16.081], [4.129, 13.711, 20.178], [4.144, 13.695, 17.357], [4.164, 16.017, 21.469], [4.14, 15.959, 15.919], [12.167, 6.756, 20.148], [12.135, 6.715, 17.31], [12.168, 9.06, 21.458], [12.12, 9.032, 15.942], [10.177, 10.248, 20.188], [10.216, 10.245, 17.371], [10.156, 12.562, 21.461], [10.173, 12.533, 15.951], [8.167, 13.711, 20.138], [8.215, 13.769, 17.306], [8.145, 16.007, 21.461], [8.165, 16.071, 15.907], [-3.483, 9.319, 13.769], [-3.162, 6.586, 13.788], [-0.949, 8.215, 13.774], [1.269, 9.863, 13.785], [-0.611, 5.481, 13.758], [1.588, 7.121, 13.779], [3.799, 8.766, 13.768], [-0.323, 2.738, 13.769], [1.898, 4.357, 13.767], [4.13, 6.034, 13.769], [6.33, 7.676, 13.769], [-0.004, -0.003, 13.758], [2.21, 1.638, 13.774], [4.427, 3.302, 13.77], [6.652, 4.941, 13.772], [4.737, 0.559, 13.781], [6.952, 2.197, 13.767], [9.174, 3.836, 13.769], [9.489, 1.099, 13.79], [1.582, 0.183, 11.507], [-4.113, 7.854, 11.507], [-1.898, 9.498, 11.507], [6.327, 0.731, 11.507], [-1.582, 6.758, 11.507], [0.633, 8.402, 11.507], [2.847, 10.046, 11.507], [-1.265, 4.018, 11.507], [0.949, 5.662, 11.507], [3.164, 7.306, 11.507], [5.378, 8.95, 11.507], [11.072, 1.278, 11.507], [1.265, 2.922, 11.507], [3.48, 4.566, 11.507], [5.694, 6.21, 11.507], [3.796, 1.826, 11.507], [6.011, 3.47, 11.507], [8.225, 5.114, 11.507], [8.542, 2.374, 11.507], [0.633, 1.461, 9.266], [-5.062, 9.132, 9.266], [3.164, 0.365, 9.266], [5.378, 2.009, 9.266], [-2.531, 8.036, 9.266], [-0.316, 9.68, 9.266], [7.909, 0.913, 9.266], [-2.214, 5.297, 9.266], [0.0, 6.941, 9.266], [2.214, 8.584, 9.266], [4.429, 10.228, 9.266], [10.123, 2.557, 9.266], [0.316, 4.201, 9.266], [2.531, 5.845, 9.266], [4.745, 7.488, 9.266], [2.847, 3.105, 9.266], [5.062, 4.749, 9.266], [7.276, 6.393, 9.266], [7.592, 3.653, 9.266], [-0.316, 2.74, 7.0], [0.0, 0.0, 7.0], [2.214, 1.644, 7.0], [4.429, 3.288, 7.0], [-3.48, 9.315, 7.0], [4.745, 0.548, 7.0], [6.96, 2.192, 7.0], [-3.164, 6.575, 7.0], [-0.949, 8.219, 7.0], [1.265, 9.863, 7.0], [9.491, 1.096, 7.0], [9.174, 3.836, 7.0], [-0.633, 5.479, 7.0], [1.582, 7.123, 7.0], [3.796, 8.767, 7.0], [1.898, 4.384, 7.0], [4.113, 6.027, 7.0], [6.327, 7.671, 7.0], [6.643, 4.931, 7.0]]}, "structure_after_dft": {"cell_A": [[12.021, 0.0, 0.0], [-6.011, 10.411, 0.0], [0.0, 0.0, 28.471]], "symbols": ["In", "In", "Se", "Se", "In", "In", "Se", "Se", "In", "In", "Se", "Se", "In", "In", "Se", "Se", "In", "In", "Se", "Se", "In", "In", "Se", "Se", "In", "In", "Se", "Se", "In", "In", "Se", "Se", "In", "In", "Se", "Se", "Pd", "Pd", "Pd", "Pd", "Pd", "Pd", "Pd", "Pd", "Pd", "Pd", "Pd", "Pd", "Pd", "Pd", "Pd", "Pd", "Pd", "Pd", "Pd", "Pd", "Pd", "Pd", "Pd", "Pd", "Pd", "Pd", "Pd", "Pd", "Pd", "Pd", "Pd", "Pd", "Pd", "Pd", "Pd", "Pd", "Pd", "Pd", "Pd", "Pd", "Pd", "Pd", "Pd", "Pd", "Pd", "Pd", "Pd", "Pd", "Pd", "Pd", "Pd", "Pd", "Pd", "Pd", "Pd", "Pd", "Pd", "Pd", "Pd", "Pd", "Pd", "Pd", "Pd", "Pd", "Pd", "Pd", "Pd", "Pd", "Pd", "Pd", "Pd", "Pd", "Pd", "Pd", "Pd", "Pd"], "positions_A": [[4.151, 6.739, 20.221], [4.127, 6.714, 17.422], [4.154, 9.063, 21.476], [4.15, 9.053, 16.144], [2.149, 10.223, 20.194], [2.092, 10.232, 17.386], [2.151, 12.535, 21.474], [2.22, 12.504, 15.956], [0.155, 13.676, 20.16], [0.179, 13.625, 17.343], [0.151, 15.982, 21.468], [0.145, 15.999, 16.081], [8.17, 6.742, 20.216], [8.185, 6.703, 17.413], [8.167, 9.061, 21.483], [8.171, 9.058, 16.146], [6.163, 10.223, 20.219], [6.162, 10.241, 17.424], [6.172, 12.545, 21.468], [6.199, 12.549, 16.086], [4.154, 13.695, 20.202], [4.162, 13.705, 17.393], [4.168, 16.005, 21.485], [4.12, 15.978, 15.939], [12.171, 6.744, 20.17], [12.135, 6.726, 17.345], [12.18, 9.048, 21.478], [12.139, 9.051, 15.97], [10.18, 10.22, 20.217], [10.208, 10.235, 17.414], [10.175, 12.54, 21.471], [10.17, 12.506, 15.962], [8.178, 13.694, 20.175], [8.233, 13.76, 17.358], [8.151, 15.998, 21.477], [8.169, 16.066, 15.932], [-3.494, 9.308, 13.746], [-3.154, 6.584, 13.784], [-0.947, 8.224, 13.767], [1.265, 9.851, 13.783], [-0.622, 5.476, 13.75], [1.593, 7.122, 13.776], [3.81, 8.774, 13.744], [-0.316, 2.731, 13.748], [1.889, 4.372, 13.763], [4.124, 6.029, 13.77], [6.329, 7.672, 13.768], [-0.006, -0.002, 13.753], [2.209, 1.637, 13.776], [4.421, 3.292, 13.75], [6.642, 4.949, 13.746], [4.731, 0.562, 13.782], [6.962, 2.198, 13.76], [9.169, 3.835, 13.773], [9.483, 1.101, 13.782], [1.582, 0.183, 11.493], [-4.113, 7.854, 11.493], [-1.898, 9.498, 11.493], [6.327, 0.731, 11.493], [-1.582, 6.758, 11.493], [0.633, 8.402, 11.493], [2.847, 10.046, 11.493], [-1.265, 4.018, 11.493], [0.949, 5.662, 11.493], [3.164, 7.306, 11.493], [5.378, 8.95, 11.493], [11.072, 1.278, 11.493], [1.265, 2.922, 11.493], [3.48, 4.566, 11.493], [5.694, 6.21, 11.493], [3.796, 1.826, 11.493], [6.011, 3.47, 11.493], [8.225, 5.114, 11.493], [8.542, 2.374, 11.493], [0.633, 1.461, 9.255], [-5.062, 9.132, 9.255], [3.164, 0.365, 9.255], [5.378, 2.009, 9.255], [-2.531, 8.036, 9.255], [-0.316, 9.68, 9.255], [7.909, 0.913, 9.255], [-2.214, 5.297, 9.255], [0.0, 6.941, 9.255], [2.214, 8.584, 9.255], [4.429, 10.228, 9.255], [10.123, 2.557, 9.255], [0.316, 4.201, 9.255], [2.531, 5.845, 9.255], [4.745, 7.488, 9.255], [2.847, 3.105, 9.255], [5.062, 4.749, 9.255], [7.276, 6.393, 9.255], [7.592, 3.653, 9.255], [-0.316, 2.74, 6.997], [0.0, 0.0, 6.997], [2.214, 1.644, 6.997], [4.429, 3.288, 6.997], [-3.48, 9.315, 6.997], [4.745, 0.548, 6.997], [6.96, 2.192, 6.997], [-3.164, 6.575, 6.997], [-0.949, 8.219, 6.997], [1.265, 9.863, 6.997], [9.491, 1.096, 6.997], [9.174, 3.836, 6.997], [-0.633, 5.479, 6.997], [1.582, 7.123, 6.997], [3.796, 8.767, 6.997], [1.898, 4.384, 6.997], [4.113, 6.027, 6.997], [6.327, 7.671, 6.997], [6.643, 4.931, 6.997]]}}, {"contact_thickness": "5 planes", "contact_strains": [0.0028, 0.0028], "area_A2": 125.15, "weight": 0.5, "values": {"electron_barrier_eV": 0.643, "hole_barrier_eV": 1.769, "work_function_of_slab_underside_eV": 5.309, "vacuum_level_change_on_adding_sheet_eV": -0.55, "rigid_work_of_separation_J_per_m2": 1.233, "spacing_between_outer_planes_A": 2.248}, "largest_force_eV_per_A": 0.036, "structure_from_learned_potential": {"cell_A": [[12.021, 0.0, 0.0], [-6.011, 10.411, 0.0], [0.0, 0.0, 30.723]], "symbols": ["In", "In", "Se", "Se", "In", "In", "Se", "Se", "In", "In", "Se", "Se", "In", "In", "Se", "Se", "In", "In", "Se", "Se", "In", "In", "Se", "Se", "In", "In", "Se", "Se", "In", "In", "Se", "Se", "In", "In", "Se", "Se", "Pd", "Pd", "Pd", "Pd", "Pd", "Pd", "Pd", "Pd", "Pd", "Pd", "Pd", "Pd", "Pd", "Pd", "Pd", "Pd", "Pd", "Pd", "Pd", "Pd", "Pd", "Pd", "Pd", "Pd", "Pd", "Pd", "Pd", "Pd", "Pd", "Pd", "Pd", "Pd", "Pd", "Pd", "Pd", "Pd", "Pd", "Pd", "Pd", "Pd", "Pd", "Pd", "Pd", "Pd", "Pd", "Pd", "Pd", "Pd", "Pd", "Pd", "Pd", "Pd", "Pd", "Pd", "Pd", "Pd", "Pd", "Pd", "Pd", "Pd", "Pd", "Pd", "Pd", "Pd", "Pd", "Pd", "Pd", "Pd", "Pd", "Pd", "Pd", "Pd", "Pd", "Pd", "Pd", "Pd", "Pd", "Pd", "Pd", "Pd", "Pd", "Pd", "Pd", "Pd", "Pd", "Pd", "Pd", "Pd", "Pd", "Pd", "Pd", "Pd", "Pd", "Pd", "Pd"], "positions_A": [[4.148, 6.734, 22.446], [4.136, 6.678, 19.636], [4.137, 9.063, 23.7], [4.152, 9.024, 18.395], [2.132, 10.232, 22.411], [2.08, 10.203, 19.587], [2.146, 12.53, 23.723], [2.215, 12.474, 18.182], [0.153, 13.681, 22.407], [0.193, 13.596, 19.58], [0.161, 15.998, 23.7], [0.173, 15.967, 18.336], [8.179, 6.757, 22.432], [8.209, 6.701, 19.616], [8.165, 9.075, 23.709], [8.171, 9.066, 18.394], [6.149, 10.231, 22.453], [6.153, 10.233, 19.652], [6.159, 12.56, 23.688], [6.181, 12.543, 18.333], [4.129, 13.709, 22.43], [4.145, 13.694, 19.608], [4.165, 16.015, 23.722], [4.139, 15.957, 18.169], [12.167, 6.754, 22.4], [12.134, 6.712, 19.562], [12.168, 9.058, 23.71], [12.12, 9.03, 18.194], [10.177, 10.246, 22.44], [10.216, 10.242, 19.624], [10.157, 12.561, 23.712], [10.172, 12.529, 18.2], [8.167, 13.709, 22.389], [8.217, 13.768, 19.557], [8.145, 16.005, 23.713], [8.165, 16.07, 18.157], [-3.483, 9.319, 16.022], [-3.162, 6.586, 16.042], [-0.949, 8.215, 16.027], [1.268, 9.863, 16.039], [-0.611, 5.48, 16.011], [1.588, 7.12, 16.034], [3.799, 8.766, 16.021], [-0.323, 2.737, 16.022], [1.898, 4.357, 16.02], [4.129, 6.034, 16.024], [6.329, 7.676, 16.024], [-0.004, -0.003, 16.013], [2.21, 1.638, 16.029], [4.427, 3.302, 16.023], [6.652, 4.941, 16.024], [4.736, 0.559, 16.036], [6.952, 2.198, 16.02], [9.174, 3.836, 16.024], [9.489, 1.099, 16.044], [1.582, 0.183, 13.758], [-4.113, 7.854, 13.758], [-1.898, 9.498, 13.758], [6.327, 0.731, 13.758], [-1.582, 6.758, 13.758], [0.633, 8.402, 13.758], [2.847, 10.046, 13.758], [-1.265, 4.018, 13.758], [0.949, 5.662, 13.758], [3.164, 7.306, 13.758], [5.378, 8.95, 13.758], [11.072, 1.278, 13.758], [1.265, 2.922, 13.758], [3.48, 4.566, 13.758], [5.694, 6.21, 13.758], [3.796, 1.826, 13.758], [6.011, 3.47, 13.758], [8.225, 5.114, 13.758], [8.542, 2.374, 13.758], [0.633, 1.461, 11.509], [-5.062, 9.132, 11.509], [3.164, 0.365, 11.509], [5.378, 2.009, 11.509], [-2.531, 8.036, 11.509], [-0.316, 9.68, 11.509], [7.909, 0.913, 11.509], [-2.214, 5.297, 11.509], [0.0, 6.941, 11.509], [2.214, 8.584, 11.509], [4.429, 10.228, 11.509], [10.123, 2.557, 11.509], [0.316, 4.201, 11.509], [2.531, 5.845, 11.509], [4.745, 7.488, 11.509], [2.847, 3.105, 11.509], [5.062, 4.749, 11.509], [7.276, 6.393, 11.509], [7.592, 3.653, 11.509], [-0.316, 2.74, 9.266], [0.0, 0.0, 9.266], [2.214, 1.644, 9.266], [4.429, 3.288, 9.266], [-3.48, 9.315, 9.266], [4.745, 0.548, 9.266], [6.96, 2.192, 9.266], [-3.164, 6.575, 9.266], [-0.949, 8.219, 9.266], [1.265, 9.863, 9.266], [9.491, 1.096, 9.266], [9.174, 3.836, 9.266], [-0.633, 5.479, 9.266], [1.582, 7.123, 9.266], [3.796, 8.767, 9.266], [1.898, 4.384, 9.266], [4.113, 6.027, 9.266], [6.327, 7.671, 9.266], [6.643, 4.931, 9.266], [-1.265, 4.018, 7.0], [11.072, 1.278, 7.0], [1.265, 2.922, 7.0], [3.48, 4.566, 7.0], [1.582, 0.183, 7.0], [3.796, 1.826, 7.0], [6.011, 3.47, 7.0], [-4.113, 7.854, 7.0], [-1.898, 9.498, 7.0], [6.327, 0.731, 7.0], [8.542, 2.374, 7.0], [8.225, 5.114, 7.0], [-1.582, 6.758, 7.0], [0.633, 8.402, 7.0], [2.847, 10.046, 7.0], [0.949, 5.662, 7.0], [3.164, 7.306, 7.0], [5.378, 8.95, 7.0], [5.694, 6.21, 7.0]]}, "structure_after_dft": {"cell_A": [[12.021, 0.0, 0.0], [-6.011, 10.411, 0.0], [0.0, 0.0, 30.723]], "symbols": ["In", "In", "Se", "Se", "In", "In", "Se", "Se", "In", "In", "Se", "Se", "In", "In", "Se", "Se", "In", "In", "Se", "Se", "In", "In", "Se", "Se", "In", "In", "Se", "Se", "In", "In", "Se", "Se", "In", "In", "Se", "Se", "Pd", "Pd", "Pd", "Pd", "Pd", "Pd", "Pd", "Pd", "Pd", "Pd", "Pd", "Pd", "Pd", "Pd", "Pd", "Pd", "Pd", "Pd", "Pd", "Pd", "Pd", "Pd", "Pd", "Pd", "Pd", "Pd", "Pd", "Pd", "Pd", "Pd", "Pd", "Pd", "Pd", "Pd", "Pd", "Pd", "Pd", "Pd", "Pd", "Pd", "Pd", "Pd", "Pd", "Pd", "Pd", "Pd", "Pd", "Pd", "Pd", "Pd", "Pd", "Pd", "Pd", "Pd", "Pd", "Pd", "Pd", "Pd", "Pd", "Pd", "Pd", "Pd", "Pd", "Pd", "Pd", "Pd", "Pd", "Pd", "Pd", "Pd", "Pd", "Pd", "Pd", "Pd", "Pd", "Pd", "Pd", "Pd", "Pd", "Pd", "Pd", "Pd", "Pd", "Pd", "Pd", "Pd", "Pd", "Pd", "Pd", "Pd", "Pd", "Pd", "Pd", "Pd", "Pd"], "positions_A": [[4.145, 6.731, 22.471], [4.126, 6.727, 19.668], [4.153, 9.059, 23.72], [4.154, 9.06, 18.382], [2.146, 10.219, 22.439], [2.098, 10.241, 19.626], [2.143, 12.533, 23.717], [2.232, 12.511, 18.194], [0.147, 13.67, 22.395], [0.181, 13.623, 19.573], [0.15, 15.975, 23.708], [0.136, 16.002, 18.319], [8.165, 6.738, 22.45], [8.184, 6.697, 19.643], [8.162, 9.058, 23.716], [8.182, 9.057, 18.386], [6.156, 10.22, 22.453], [6.171, 10.25, 19.654], [6.164, 12.539, 23.709], [6.207, 12.56, 18.323], [4.146, 13.694, 22.447], [4.171, 13.711, 19.635], [4.162, 16.005, 23.727], [4.125, 15.981, 18.177], [12.168, 6.741, 22.415], [12.138, 6.726, 19.587], [12.177, 9.044, 23.723], [12.153, 9.05, 18.207], [10.179, 10.215, 22.456], [10.222, 10.234, 19.649], [10.171, 12.534, 23.712], [10.172, 12.5, 18.194], [8.171, 13.687, 22.417], [8.246, 13.767, 19.596], [8.145, 15.989, 23.725], [8.174, 16.071, 18.173], [-3.499, 9.309, 15.994], [-3.153, 6.585, 16.036], [-0.949, 8.229, 16.016], [1.263, 9.854, 16.033], [-0.624, 5.478, 15.999], [1.596, 7.126, 16.025], [3.812, 8.777, 15.993], [-0.315, 2.73, 15.995], [1.89, 4.378, 16.014], [4.123, 6.031, 16.02], [6.328, 7.673, 16.018], [-0.006, -0.0, 16.007], [2.207, 1.637, 16.026], [4.42, 3.291, 15.994], [6.641, 4.954, 15.994], [4.729, 0.564, 16.031], [6.963, 2.198, 16.01], [9.167, 3.837, 16.023], [9.483, 1.103, 16.031], [1.582, 0.183, 13.743], [-4.113, 7.854, 13.743], [-1.898, 9.498, 13.743], [6.327, 0.731, 13.743], [-1.582, 6.758, 13.743], [0.633, 8.402, 13.743], [2.847, 10.046, 13.743], [-1.265, 4.018, 13.743], [0.949, 5.662, 13.743], [3.164, 7.306, 13.743], [5.378, 8.95, 13.743], [11.072, 1.278, 13.743], [1.265, 2.922, 13.743], [3.48, 4.566, 13.743], [5.694, 6.21, 13.743], [3.796, 1.826, 13.743], [6.011, 3.47, 13.743], [8.225, 5.114, 13.743], [8.542, 2.374, 13.743], [0.633, 1.461, 11.503], [-5.062, 9.132, 11.503], [3.164, 0.365, 11.503], [5.378, 2.009, 11.503], [-2.531, 8.036, 11.503], [-0.316, 9.68, 11.503], [7.909, 0.913, 11.503], [-2.214, 5.297, 11.503], [0.0, 6.941, 11.503], [2.214, 8.584, 11.503], [4.429, 10.228, 11.503], [10.123, 2.557, 11.503], [0.316, 4.201, 11.503], [2.531, 5.845, 11.503], [4.745, 7.488, 11.503], [2.847, 3.105, 11.503], [5.062, 4.749, 11.503], [7.276, 6.393, 11.503], [7.592, 3.653, 11.503], [-0.316, 2.74, 9.268], [0.0, 0.0, 9.268], [2.214, 1.644, 9.268], [4.429, 3.288, 9.268], [-3.48, 9.315, 9.268], [4.745, 0.548, 9.268], [6.96, 2.192, 9.268], [-3.164, 6.575, 9.268], [-0.949, 8.219, 9.268], [1.265, 9.863, 9.268], [9.491, 1.096, 9.268], [9.174, 3.836, 9.268], [-0.633, 5.479, 9.268], [1.582, 7.123, 9.268], [3.796, 8.767, 9.268], [1.898, 4.384, 9.268], [4.113, 6.027, 9.268], [6.327, 7.671, 9.268], [6.643, 4.931, 9.268], [-1.265, 4.018, 7.014], [11.072, 1.278, 7.014], [1.265, 2.922, 7.014], [3.48, 4.566, 7.014], [1.582, 0.183, 7.014], [3.796, 1.826, 7.014], [6.011, 3.47, 7.014], [-4.113, 7.854, 7.014], [-1.898, 9.498, 7.014], [6.327, 0.731, 7.014], [8.542, 2.374, 7.014], [8.225, 5.114, 7.014], [-1.582, 6.758, 7.014], [0.633, 8.402, 7.014], [2.847, 10.046, 7.014], [0.949, 5.662, 7.014], [3.164, 7.306, 7.014], [5.378, 8.95, 7.014], [5.694, 6.21, 7.014]]}}], "notes_on_the_results": {"notes": ["the sheet is chemically bound, by over 1 J/m², so mixed states may lie in its gap, and the barriers only say where the free sheet's edges would lie"]}, "run_times": ["starting structure from the learned potential PET-MAD, 2 runs (112 to 131 atoms): 55 to 61 s each on 16 vCPUs (AMD EPYC).", "r²SCAN+rVV10 relaxation in our DFT code, 2 runs (112 to 131 atoms): 417 to 811 s each on 60 vCPUs (AMD EPYC).", "r²SCAN+rVV10 single point in our DFT code, 2 runs (112 to 131 atoms): 286 to 293 s each on 60 vCPUs (AMD EPYC).", "r²SCAN+rVV10 single points on the whole and its two parts in our DFT code, 2 runs (112 to 131 atoms): 287 to 326 s each on 60 vCPUs (AMD EPYC, Intel Xeon)."]}